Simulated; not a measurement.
{"formula": "BaCeNiSe4", "space_group": "P2_1/m", "property": "magnetic ground state among collinear orders", "method": {"name": "r²SCAN+rVV10", "program": "dft", "known_error": "On compounds of Ce, Yb and the actinides in our tests, it told rightly whether a magnet has a net moment or is an antiferromagnet in 29 of 41, and gave moments to 30 of 43 that have no magnetic order. Its competing phases and elements may have used any of our builds. Put on one zero, their energies agreed within 0.13 meV per atom in nine of ten, but about one magnetic run in fifty ended in another state."}, "notes": ["The moments are spins alone, and a site's is that within a sphere whose radius is about 0.4 of its atom's shortest bond.", "A label such as Se1 counts that element's sites, in the structure's order.", "r²SCAN leaves the 4f electron of trivalent Ce at the Fermi level, which can make an insulator a metal. A partly filled 4f shell has several states in r²SCAN, and a calculation can end in one that is up to 0.1 eV per atom above the lowest.", "Plain r²SCAN's moments in the antiferromagnetic metals that we tested were about right where the measured ones are large, but 1 to 2 μB too high where those are about 2 μB or less. Plain r²SCAN also gives moments, small or large, to many metals that have no magnetic order.", "Without a U, r²SCAN+rVV10 can turn an insulating sulfide or selenide with moments into a metal, as r²SCAN did GaV₄S₈ in our tests, though most such metals had no gap in HSE06 either.", "The moment on Ce is the spin alone, without the orbital moment, which opposes the spin and is usually larger."], "caution": "Some of these results are doubtful; see the notes after them.", "structure": {"cell": {"a": 7.064, "b": 6.096, "c": 8.916, "beta": 108.3}, "sites": [["Ba", "2e", 0.2396, 0.25, 0.4336], ["Ce", "2e", 0.2378, 0.25, 0.9408], ["Ni", "2e", 0.7407, 0.25, 0.8071], ["Se", "2e", 0.9093, 0.25, 0.0807], ["Se", "2e", 0.9273, 0.25, 0.6328], ["Se", "4f", 0.4869, 0.5062, 0.7742]], "relaxed_in": "r²SCAN+rVV10", "starting_structure": "a calculated one from the Alexandria database"}, "values": {"magnetic_order": "antiferromagnetic", "kind_of_order_is_decided_in_this_method": true, "net_moment_μB_per_formula_unit": 0.0, "site_moments_μB": {"Ce": [0.75, -0.75], "Ni": [1.05, -1.05], "Se1": [0.05, -0.05], "Se2": [0.05, -0.05]}, "list_of_orders": [{"order": "the ground state's order (spins opposed in all of the Ni–Ni pairs at 5.16 Å, all at 6.27 Å, all at 6.36 Å and all of the Ce–Ni pairs at 3.34 Å)", "energy_meV_per_magnetic_atom": -3.1}, {"order": "spins opposed in all of the Ni–Ni pairs at 5.16 Å, none at 6.27 Å, all at 6.36 Å and all of the Ce–Ni pairs at 3.34 Å", "energy_meV_per_magnetic_atom": -2.3}, {"order": "spins opposed in none of the Ni–Ni pairs at 5.16 Å, all at 6.27 Å, all at 6.36 Å and all of the Ce–Ni pairs at 3.34 Å", "energy_meV_per_magnetic_atom": -2.0}, {"order": "Ce opposed to Ni (spins opposed in none of the Ni–Ni pairs at 5.16 Å, none at 6.27 Å, none at 6.36 Å and all of the Ce–Ni pairs at 3.34 Å)", "energy_meV_per_magnetic_atom": 0}]}, "ground_state": {"method": "r²SCAN+rVV10", "program": "dft", "energy_above_hull_meV_per_atom": 53}, "notes_on_the_results": {"notes": ["By their coarse meshes of k-points, the list's energies can be several meV off.", "Ni spins are opposed in all of the Ni–Ni pairs at 5.16 Å and in none at 6.10 Å. Ce spins are opposed in all of the Ce–Ce pairs at 4.66 Å and in all at 4.89 Å. The spins form alternating (100) layers, 3.4 Å apart.", "This is the lowest state found from 26 collinear starts. The list's distances and energies, per Ce or Ni atom, are from rougher runs with fewer k-points, on the structure relaxed from parallel spins. With the two compared states relaxed and with the full k-points, this state lies 4.3 meV per Ce or Ni atom below the state that parallel spins led to. Some spins of a parallel start turned over by themselves, so there is no relaxed parallel state to compare with. The list leaves out further states, from −0.8 up."]}}